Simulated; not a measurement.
{"formula": "NaSmP4O12", "space_group": "P2_1/c", "property": "refractive index and optical absorption", "method": {"name": "r²SCAN by independent particles, moved to HSE06's gap, without excitons, local fields, phonons or spin–orbit coupling", "program": "our DFT code", "known_error": "We have no test with 4f electrons held in the core, and in our tests on 54 other crystals with direct gaps over 1.2 eV, it missed the refractive index measured below the gap by 3% on average."}, "notes": ["The 4f electrons of Sm are held in the core, so every transition from or to them is missing, and the real crystal can absorb light below these onsets.", "The onsets share the error of HSE06's gap. In our tests on 19 crystals other than halides to which it gave over 6 eV, HSE06 missed the measured gap, mostly an edge of absorption, by 0.65 eV on average, and was usually too narrow.", "The remaining notes are on the crystal's structure and ground state.", "Sm is calculated as trivalent, with its 4f electrons held in the core, so their moment and levels are left out. Its PAW file is pslibrary's, regenerated with an added f projector that was set by agreement with VASP.", "Sm's empty 4f level may really lie below the conduction band, and narrow the gap.", "The gap in r²SCAN is usually too narrow, unless a real 4f level lies inside it."], "values": {"refractive_index_at_long_wavelengths": 1.6, "electronic_permittivity": 2.56, "refractive_index_at_589_nm": 1.61, "refractive_index_at_589_nm_by_polarisation": {"along b": 1.6, "along a": 1.6, "perpendicular to the ab plane": 1.63}, "birefringence_at_long_wavelengths": 0.032, "birefringence_at_589_nm": 0.033, "abbe_number": 78, "onset_of_direct_absorption_at_1_per_μm_eV": 8.14, "onset_above_band_gap_eV": 0.44, "onset_of_direct_absorption_at_10_per_μm_eV": 8.45, "direct_absorption_at_589_nm_per_μm": 0, "efficiency_of_an_ideal_solar_cell_0.5_μm_thick_by_direct_absorption_percent": 0.0}, "structure": {"cell": {"a": 7.195, "b": 13.088, "c": 12.145, "beta": 125.75}, "sites": [["Na", "4e", 0.0635, 0.2221, 0.0641], ["Sm", "4e", 0.4626, 0.2181, 0.9765], ["P", "4e", 0.006, 0.6015, 0.2574], ["P", "4e", 0.1147, 0.6149, 0.7356], ["P", "4e", 0.3418, 0.6285, 0.1954], ["P", "4e", 0.4279, 0.0902, 0.6983], ["O", "4e", 0.0747, 0.5132, 0.7896], ["O", "4e", 0.0936, 0.1468, 0.8985], ["O", "4e", 0.0953, 0.6252, 0.1672], ["O", "4e", 0.1913, 0.6085, 0.4059], ["O", "4e", 0.2019, 0.1659, 0.2943], ["O", "4e", 0.2167, 0.6892, 0.849], ["O", "4e", 0.299, 0.5804, 0.7093], ["O", "4e", 0.3237, 0.7113, 0.1052], ["O", "4e", 0.343, 0.1618, 0.5827], ["O", "4e", 0.3498, 0.522, 0.1337], ["O", "4e", 0.3589, 0.11, 0.7906], ["O", "4e", 0.476, 0.1329, 0.1562]], "relaxed_in": "r²SCAN", "starting_structure": "a measured one from the Crystallography Open Database"}, "ground_state": {"method": "r²SCAN", "program": "our DFT code", "energy_above_hull_meV_per_atom": 0, "magnetic_order_without_4f_moments": "none"}, "notes_on_the_results": {"notes": ["Every transition is moved up by 1.18 eV, which makes the least direct gap 7.71 eV, as in HSE06. That is also its band gap, to within 0.02 eV.", "The transition across r²SCAN's least direct gap, at Γ, is weak: its Kane energy 2|p|²/m is 0.02 eV, as a mean over polarisations. That is summed over the 2 transitions within about 0.03 eV of the lowest. The first transition at that point whose mean Kane energy is 1 eV or more lies 0.80 eV higher.", "Direct absorption that is under 1 per μm, but can still matter in a thick piece, begins at the least direct gap of 7.71 eV.", "Some polarisation reaches 1 per μm at 8.04 eV, and at 8.25 eV all of them do, a spread of 0.21 eV. The first polarisation lies at 47° from a and the last along b, 90° apart.", "Up to 15 eV, the mean ε₂, smoothed by 0.1 eV, has peaks of 0.77 at 8.7 eV and 3.3 at 11.9 eV."]}, "run_times": {"this_property": ["Our DFT code, HSE06 single point with band energies (72 atoms, 6 k-points, bands at 7 k-points): 8.8 min on 32 vCPUs (AMD EPYC).", "Our DFT code, r²SCAN single point with independent-particle optics (72 atoms, 24 k-points, 475 bands, k·p interpolation between the k-points): 2.0 min on 16 vCPUs (AMD EPYC).", "Our DFT code, r²SCAN single point with independent-particle optics (72 atoms, 24 k-points, 1 k-point for the optics, 173 empty bands): 62 s on 16 vCPUs (AMD EPYC).", "Together these used 5.5 vCPU-hours."]}}